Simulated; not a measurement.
{"formula": "TmPtSi", "space_group": "Pnma", "property": "orbital make-up of the electronic states", "method": {"name": "r²SCAN, with Löwdin's projections of the states", "program": "our DFT code", "known_error": "In our tests on 61 crystals, our DFT code and VASP agreed within 0.05 eV on a centre and 1 point on a share nine times in ten, but another choice of orbitals often changes a share by 10 to 60% of itself, and typically moves a centre by 0.1 eV, or by 0.3 for an early metal's d and 0.7 for a metal's p."}, "notes": ["Our DFT code projects the states on free atoms' orbitals, made orthogonal by Löwdin's method, and our own script averages over energy, so counts and shares are approximate.", "A shell's centre is the mean energy of the middle 80% of its filled states, over all its element's atoms, and its marks are the means around their 10% and 90% points. Its count includes its share of the bonds, so a formally empty shell has one too.", "Energies are from the Fermi level, and states are counted down to −12 eV, or −17 for Tm 5d and Si 3p. A shell may have gaps between its marks, so its centre is a mean and needn't be a level. Weight in a distant band can pull a mark far out, and the centre too.", "Densities of states are of both spins, and are converged to about 5%, except beside narrow peaks and in dips. Those at the Fermi level are averaged over about 0.1 eV, so beside a steep edge they take in its tail.", "The rest of the states lies in shells that aren't named, such as most elements' outer s, or in no orbital, as between the atoms. Most metals' empty p shells aren't projected on, so their neighbours' counts and shares take in part of that weight.", "The d shell of Tm is wide enough to take in part of the neighbours' states, so its weight in the filled states and at the Fermi level can be too high.", "These states are calculated without spin–orbit coupling, which would split Pt 5d.", "The remaining notes are on the crystal's structure and ground state.", "A real form can lie above another if it is made at high pressure or temperature. DFT can also misrank two forms, as r²SCAN puts rutile above anatase, and hcp Co above bcc.", "Tm is calculated as trivalent, with its 4f electrons held in the core, so their moment and levels are left out. Its PAW file is pslibrary's, regenerated with an added f projector that was set by agreement with VASP.", "The ground state's values with spin–orbit coupling are our DFT code's without it, plus the changes that VASP finds in r²SCAN, since our DFT code can't add it with our PAW files that hold 4f electrons in the core."], "caution": "The crystal's structure or ground state is in some doubt; see the notes after the results.", "structure": {"cell": {"a": 6.885, "b": 4.233, "c": 7.392}, "sites": [["Tm", "4c", 0.0036, 0.25, 0.2018], ["Pt", "4c", 0.2986, 0.25, 0.9151], ["Si", "4c", 0.1876, 0.25, 0.5888]], "relaxed_in": "r²SCAN", "starting_structure": "a calculated one from the Materials Project"}, "values": {"filled_shells": {"Tm 5d": {"electrons_per_atom": 2.2, "centre_eV": -3.17, "lower_mark_eV": -7.8, "upper_mark_eV": -0.4}, "Pt 5d": {"electrons_per_atom": 8.9, "centre_eV": -4.16, "lower_mark_eV": -5.7, "upper_mark_eV": -2.3}, "Si 3p": {"electrons_per_atom": 3.0, "centre_eV": -3.55, "lower_mark_eV": -6.2, "upper_mark_eV": -0.7}}, "states_at_the_fermi_level_per_eV_per_atom": 0.38, "mean_states_per_eV_per_atom_in_ranges_from_the_fermi_level": {"−1.5 to 0 eV": 0.52, "−0.3 to 0 eV": 0.41, "0 to 0.3 eV": 0.31, "0 to 1.5 eV": 0.4}, "shares_at_the_fermi_level_percent": {"Tm 5d": 40, "Si 3p": 30, "Pt 5d": 19, "the rest": 12}, "states_at_the_fermi_level_per_eV_per_atom_of_its_element": {"Tm 5d": 0.45, "Pt 5d": 0.21, "Si 3p": 0.34}}, "ground_state": {"method": "r²SCAN", "program": "our DFT code", "energy_above_hull_meV_per_atom": 6, "magnetic_order_without_4f_moments": "none"}, "notes_on_the_results": {"notes": ["Within 1.5 eV of the Fermi level the density of states, per eV and atom and averaged over about 0.1 eV, is highest (0.88) at +1.35 eV. Within 1.5 eV of the Fermi level it is lowest (0.23) at +0.75 eV.", "The remaining notes are on the crystal's structure and ground state.", "The crystal lies 6 meV per atom above another structure of this formula, one built by analogy with a form of YPdSi, in space group Pmmn."]}, "run_times": {"this_property": ["Our DFT code, r²SCAN single point with density of states (12 atoms, 225 k-points, 1,440-point k-mesh for the density of states): 27 s on 16 vCPUs (AMD EPYC)."]}}